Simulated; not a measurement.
{"material": "Hg₀.₄₃₇₅Zn₀.₁₈₇₅Cd₀.₃₇₅S/Ge on Ge(110)", "family": "junctions between semiconductors of different families", "design": {"substrate": "Ge", "face": "110", "first": "Hg0.4375Zn0.1875Cd0.375S", "second": "Ge"}, "junction": "Hg₀.₄₃₇₅Zn₀.₁₈₇₅Cd₀.₃₇₅S/Ge on Ge(110)", "substrate": "Ge", "face": "110", "method": "VASP. Each layer is strained to the substrate's lattice and relaxed in r²SCAN+rVV10. Its band edges are HSE06's, plus the shift that spin–orbit coupling gives the valence edge in r²SCAN. A superlattice of the two, relaxed in r²SCAN, lines them up. An alloy's conduction edge is the centre of its lowest unfolded valley. Its valence edge comes from the centre of its cell's three top levels, split again by the standard three-band formula, with its parents' calculated splitting under this strain and the cell's own strength of spin–orbit coupling.", "check_against_measurements": {"summary": "Against 14 measured junctions between families, the barrier for holes missed by 0.38 eV on average and by up to 0.75. Ten have germanium or its tin alloy as one side, six of them from one laboratory, and all ten steps came out too large in size. Only two join a III–V to a II–VI, and both came out about 0.2 eV too small. The other two, with silicon and copper chloride, came out 0.6 eV too small, and silicon-rich layers were left out of these rules after that was seen. Ten were measured on (001), where the offset depends on the interface's make-up, and all were calculated on (110). Barriers for electrons missed by 0.34 on average, their changes were no better than predicting none, and the gaps weren't scored.", "properties": {"barrier for holes": {"bar": "missed, with values 0.38 eV off on average against a bar of 0.34, though its error in a change is 0.17 where predicting no change has 0.49", "least_change_taken_as_resolved": "0.65 eV"}}, "failed": {"barrier for electrons": "an error in a change of 0.34 eV, against a bar of 0.17 and 0.33 for predicting no change"}}, "limits": "The atoms are at rest and the interfaces abrupt. Each layer is taken as coherent and uniform, whether or not it could be grown so. This method's gaps are mostly too small, by up to about 0.3 eV in cubic III–V compounds, 0.5 in cubic II–VI ones and 0.9 in ZnO, so it can close a narrow gap that is really open. Real interfaces between families mix and dope each other, which is left out. Against the centre of the top levels in cells of 256 atoms, in r²SCAN without spin–orbit coupling, an alloy's valence edge was mostly within 0.04 eV, but up to 0.12 too low in alloys of very unlike anions, whose highest, partly localised level lay up to 0.18 above it. The small cell also mixes the valleys, so the conduction edge can lie 0.3 eV above the cell's lowest level, and is then uncertain by about 0.1.", "definition": "A barrier is the step in energy that a carrier meets in passing from the first layer into the second, as the mean of the superlattice's two interfaces. For electrons it is the second layer's conduction edge less the first's, and for holes the first layer's valence edge less the second's.", "barriers_eV": {"HSE06": {"electrons": 0.75, "holes": -1.34}, "HSE06 with spin–orbit coupling": {"electrons": 0.75, "holes": -1.427}}, "alignment_as_calculated": "of type III (a broken gap), with electrons in the first layer and holes in the second, whose edges overlap by 0.03 eV (within the method's error of touching)", "first_layer": {"material": "Hg0.4375Zn0.1875Cd0.375S", "cell": "one special quasirandom structure of 32 atoms", "unstrained_a_by_Vegards_law_A": 5.791, "mean_strain_in_plane_percent": -2.43, "strain_along_growth_axis_percent": 2.42, "mean_tensile_stress_in_plane_GPa": -2.2, "mean_bond_lengths_A": {"Cd–S": 2.515, "Hg–S": 2.537, "Zn–S": 2.339}, "band_gap_eV": {"HSE06": 1.403, "HSE06 with spin–orbit coupling": 1.393}, "HSE06_valleys_above_conduction_edge_eV": {"Γ": [0.0], "L": [1.99, 1.98, 1.64, 1.65], "X": [2.79, 2.79, 2.43], "Δ": [2.85, 2.85, 2.48]}, "splitting_of_top_two_valence_bands_from_its_parents_under_this_strain_eV": 0.051, "small_cells_own_highest_level_above_the_valence_edge_eV": -0.009, "structure_before_relaxing": {"cell_A": [[7.99, 0.0, 0.0], [0.0, 11.3, 0.0], [0.0, 0.0, 8.312]], "symbols": ["Hg", "S", "Zn", "S", "Hg", "S", "Zn", "S", "Cd", "S", "Zn", "S", "Hg", "S", "Cd", "S", "Cd", "S", "Hg", "S", "Hg", "S", "Hg", "S", "Cd", "S", "Hg", "S", "Cd", "S", "Cd", "S"], "positions_A": [[0.0, 0.0, 1.039], [0.0, 1.412, 3.117], [1.998, 2.825, 3.117], [1.998, 4.238, 1.039], [0.0, 0.0, 5.195], [0.0, 1.412, 7.273], [1.998, 2.825, 7.273], [1.998, 4.238, 5.195], [0.0, 5.65, 1.039], [0.0, 7.062, 3.117], [1.998, 8.475, 3.117], [1.998, 9.888, 1.039], [0.0, 5.65, 5.195], [0.0, 7.062, 7.273], [1.998, 8.475, 7.273], [1.998, 9.888, 5.195], [3.995, 0.0, 1.039], [3.995, 1.412, 3.117], [5.993, 2.825, 3.117], [5.993, 4.238, 1.039], [3.995, 0.0, 5.195], [3.995, 1.412, 7.273], [5.993, 2.825, 7.273], [5.993, 4.238, 5.195], [3.995, 5.65, 1.039], [3.995, 7.062, 3.117], [5.993, 8.475, 3.117], [5.993, 9.888, 1.039], [3.995, 5.65, 5.195], [3.995, 7.062, 7.273], [5.993, 8.475, 7.273], [5.993, 9.888, 5.195]]}, "structure_after_relaxing": {"cell_A": [[7.99, 0.0, 0.0], [0.0, 11.3, 0.0], [0.0, 0.0, 8.388]], "symbols": ["Hg", "S", "Zn", "S", "Hg", "S", "Zn", "S", "Cd", "S", "Zn", "S", "Hg", "S", "Cd", "S", "Cd", "S", "Hg", "S", "Hg", "S", "Hg", "S", "Cd", "S", "Hg", "S", "Cd", "S", "Cd", "S"], "positions_A": [[0.075, 0.079, 1.069], [0.119, 1.513, 3.146], [2.007, 2.844, 3.139], [2.0, 3.97, 1.043], [0.064, 0.081, 5.223], [0.118, 1.472, 7.338], [1.998, 2.824, 7.334], [2.024, 3.96, 5.241], [0.103, 5.629, 1.067], [0.134, 7.097, 3.121], [1.997, 8.477, 3.138], [2.017, 9.737, 1.182], [0.144, 5.674, 5.213], [0.019, 7.009, 7.359], [1.993, 8.554, 7.34], [1.992, 9.719, 5.104], [3.941, 0.057, 1.076], [3.875, 1.487, 3.135], [5.982, 2.893, 3.163], [5.986, 4.277, 1.059], [3.926, 0.077, 5.23], [3.861, 1.447, 7.359], [5.975, 2.879, 7.343], [5.996, 4.283, 5.249], [3.886, 5.648, 1.067], [3.847, 7.078, 3.144], [5.979, 8.483, 3.139], [5.991, 9.91, 1.03], [3.896, 5.657, 5.226], [3.964, 7.001, 7.342], [5.985, 8.488, 7.337], [5.991, 9.896, 5.251]]}}, "second_layer": {"material": "Ge", "cell": "four atoms", "unstrained_a_by_Vegards_law_A": 5.65, "mean_strain_in_plane_percent": 0.0, "strain_along_growth_axis_percent": -0.0, "mean_tensile_stress_in_plane_GPa": -0.1, "mean_bond_lengths_A": {"Ge–Ge": 2.447}, "band_gap_eV": {"HSE06": 0.812, "HSE06 with spin–orbit coupling": 0.716}, "HSE06_valleys_above_conduction_edge_eV": {"L": [-0.0, -0.0, 0.0, 0.0], "Γ": [0.09], "Δ": [0.24, 0.24, 0.24], "X": [0.44, 0.44, 0.44]}, "r2SCAN_splitting_of_top_two_valence_bands_eV": 0.0, "structure_before_relaxing": {"cell_A": [[3.995, 0.0, 0.0], [0.0, 5.65, 0.0], [0.0, 0.0, 3.995]], "symbols": ["Ge", "Ge", "Ge", "Ge"], "positions_A": [[0.0, 0.0, 0.999], [0.0, 1.412, 2.996], [1.998, 2.825, 2.996], [1.998, 4.238, 0.999]]}, "structure_after_relaxing": {"cell_A": [[3.995, 0.0, 0.0], [0.0, 5.65, 0.0], [0.0, 0.0, 3.995]], "symbols": ["Ge", "Ge", "Ge", "Ge"], "positions_A": [[0.0, 0.0, 0.999], [0.0, 1.412, 2.996], [1.998, 2.825, 2.996], [1.998, 4.238, 0.999]]}}, "superlattice_before_relaxing": {"cell_A": [[7.99, 0.0, 0.0], [0.0, 11.3, 0.0], [0.0, 0.0, 32.757]], "symbols": ["Hg", "S", "Zn", "S", "Hg", "S", "Zn", "S", "Cd", "S", "Zn", "S", "Hg", "S", "Cd", "S", "Cd", "S", "Hg", "S", "Hg", "S", "Hg", "S", "Cd", "S", "Hg", "S", "Cd", "S", "Cd", "S", "Hg", "S", "Zn", "S", "Hg", "S", "Zn", "S", "Cd", "S", "Zn", "S", "Hg", "S", "Cd", "S", "Cd", "S", "Hg", "S", "Hg", "S", "Hg", "S", "Cd", "S", "Hg", "S", "Cd", "S", "Cd", "S", "Ge", "Ge", "Ge", "Ge", "Ge", "Ge", "Ge", "Ge", "Ge", "Ge", "Ge", "Ge", "Ge", "Ge", "Ge", "Ge", "Ge", "Ge", "Ge", "Ge", "Ge", "Ge", "Ge", "Ge", "Ge", "Ge", "Ge", "Ge", "Ge", "Ge", "Ge", "Ge", "Ge", "Ge", "Ge", "Ge", "Ge", "Ge", "Ge", "Ge", "Ge", "Ge", "Ge", "Ge", "Ge", "Ge", "Ge", "Ge", "Ge", "Ge", "Ge", "Ge", "Ge", "Ge", "Ge", "Ge", "Ge", "Ge", "Ge", "Ge", "Ge", "Ge", "Ge", "Ge"], "positions_A": [[0.075, 0.079, 1.069], [0.119, 1.513, 3.146], [2.007, 2.844, 3.139], [2.0, 3.97, 1.043], [0.064, 0.081, 5.223], [0.118, 1.472, 7.338], [1.998, 2.824, 7.334], [2.024, 3.96, 5.241], [0.103, 5.629, 1.067], [0.134, 7.097, 3.121], [1.997, 8.477, 3.138], [2.017, 9.737, 1.182], [0.144, 5.674, 5.213], [0.019, 7.009, 7.359], [1.993, 8.554, 7.34], [1.992, 9.719, 5.104], [3.941, 0.057, 1.076], [3.875, 1.487, 3.135], [5.982, 2.893, 3.163], [5.986, 4.277, 1.059], [3.926, 0.077, 5.23], [3.861, 1.447, 7.359], [5.975, 2.879, 7.343], [5.996, 4.283, 5.249], [3.886, 5.648, 1.067], [3.847, 7.078, 3.144], [5.979, 8.483, 3.139], [5.991, 9.91, 1.03], [3.896, 5.657, 5.226], [3.964, 7.001, 7.342], [5.985, 8.488, 7.337], [5.991, 9.896, 5.251], [0.075, 0.079, 9.457], [0.119, 1.513, 11.534], [2.007, 2.844, 11.527], [2.0, 3.97, 9.431], [0.064, 0.081, 13.611], [0.118, 1.472, 15.726], [1.998, 2.824, 15.722], [2.024, 3.96, 13.629], [0.103, 5.629, 9.456], [0.134, 7.097, 11.509], [1.997, 8.477, 11.526], [2.017, 9.737, 9.57], [0.144, 5.674, 13.601], [0.019, 7.009, 15.747], [1.993, 8.554, 15.728], [1.992, 9.719, 13.492], [3.941, 0.057, 9.464], [3.875, 1.487, 11.523], [5.982, 2.893, 11.551], [5.986, 4.277, 9.448], [3.926, 0.077, 13.618], [3.861, 1.447, 15.747], [5.975, 2.879, 15.731], [5.996, 4.283, 13.637], [3.886, 5.648, 9.455], [3.847, 7.078, 11.532], [5.979, 8.483, 11.527], [5.991, 9.91, 9.418], [3.896, 5.657, 13.614], [3.964, 7.001, 15.731], [5.985, 8.488, 15.725], [5.991, 9.896, 13.639], [7.99, 0.0, 17.775], [7.99, 1.412, 19.772], [1.998, 2.825, 19.772], [1.998, 4.238, 17.775], [7.99, 0.0, 21.77], [7.99, 1.412, 23.768], [1.998, 2.825, 23.768], [1.998, 4.238, 21.77], [7.99, 0.0, 25.765], [7.99, 1.412, 27.763], [1.998, 2.825, 27.763], [1.998, 4.238, 25.765], [7.99, 0.0, 29.76], [7.99, 1.412, 31.758], [1.998, 2.825, 31.758], [1.998, 4.238, 29.76], [7.99, 5.65, 17.775], [7.99, 7.062, 19.772], [1.998, 8.475, 19.772], [1.998, 9.888, 17.775], [7.99, 5.65, 21.77], [7.99, 7.062, 23.768], [1.998, 8.475, 23.768], [1.998, 9.888, 21.77], [7.99, 5.65, 25.765], [7.99, 7.062, 27.763], [1.998, 8.475, 27.763], [1.998, 9.888, 25.765], [7.99, 5.65, 29.76], [7.99, 7.062, 31.758], [1.998, 8.475, 31.758], [1.998, 9.888, 29.76], [3.995, 0.0, 17.775], [3.995, 1.412, 19.772], [5.993, 2.825, 19.772], [5.993, 4.238, 17.775], [3.995, 0.0, 21.77], [3.995, 1.412, 23.768], [5.993, 2.825, 23.768], [5.993, 4.238, 21.77], [3.995, 0.0, 25.765], [3.995, 1.412, 27.763], [5.993, 2.825, 27.763], [5.993, 4.238, 25.765], [3.995, 0.0, 29.76], [3.995, 1.412, 31.758], [5.993, 2.825, 31.758], [5.993, 4.238, 29.76], [3.995, 5.65, 17.775], [3.995, 7.062, 19.772], [5.993, 8.475, 19.772], [5.993, 9.888, 17.775], [3.995, 5.65, 21.77], [3.995, 7.062, 23.768], [5.993, 8.475, 23.768], [5.993, 9.888, 21.77], [3.995, 5.65, 25.765], [3.995, 7.062, 27.763], [5.993, 8.475, 27.763], [5.993, 9.888, 25.765], [3.995, 5.65, 29.76], [3.995, 7.062, 31.758], [5.993, 8.475, 31.758], [5.993, 9.888, 29.76]]}, "superlattice_after_relaxing": {"cell_A": [[7.99, 0.0, 0.0], [0.0, 11.3, 0.0], [0.0, 0.0, 32.757]], "symbols": ["Hg", "S", "Zn", "S", "Hg", "S", "Zn", "S", "Cd", "S", "Zn", "S", "Hg", "S", "Cd", "S", "Cd", "S", "Hg", "S", "Hg", "S", "Hg", "S", "Cd", "S", "Hg", "S", "Cd", "S", "Cd", "S", "Hg", "S", "Zn", "S", "Hg", "S", "Zn", "S", "Cd", "S", "Zn", "S", "Hg", "S", "Cd", "S", "Cd", "S", "Hg", "S", "Hg", "S", "Hg", "S", "Cd", "S", "Hg", "S", "Cd", "S", "Cd", "S", "Ge", "Ge", "Ge", "Ge", "Ge", "Ge", "Ge", "Ge", "Ge", "Ge", "Ge", "Ge", "Ge", "Ge", "Ge", "Ge", "Ge", "Ge", "Ge", "Ge", "Ge", "Ge", "Ge", "Ge", "Ge", "Ge", "Ge", "Ge", "Ge", "Ge", "Ge", "Ge", "Ge", "Ge", "Ge", "Ge", "Ge", "Ge", "Ge", "Ge", "Ge", "Ge", "Ge", "Ge", "Ge", "Ge", "Ge", "Ge", "Ge", "Ge", "Ge", "Ge", "Ge", "Ge", "Ge", "Ge", "Ge", "Ge", "Ge", "Ge", "Ge", "Ge", "Ge", "Ge"], "positions_A": [[0.09, 0.074, 0.793], [0.149, 1.185, 3.149], [2.0, 2.54, 3.216], [1.992, 3.888, 1.167], [0.081, -0.176, 5.271], [0.136, 1.203, 7.381], [2.023, 2.54, 7.368], [2.04, 3.687, 5.285], [0.071, 5.586, 0.969], [0.126, 6.826, 3.179], [1.984, 8.193, 3.108], [1.975, 9.542, 1.133], [0.163, 5.391, 5.266], [0.035, 6.741, 7.39], [2.016, 8.275, 7.286], [2.006, 9.466, 5.066], [3.937, -0.109, 0.988], [3.874, 1.203, 3.158], [6.021, 2.522, 3.086], [5.987, 4.059, 0.989], [3.936, -0.182, 5.28], [3.893, 1.183, 7.399], [6.002, 2.626, 7.26], [6.017, 3.996, 5.154], [3.917, 5.595, 0.986], [3.845, 6.821, 3.201], [5.978, 8.195, 3.124], [6.013, 9.691, 1.011], [3.922, 5.367, 5.258], [3.987, 6.723, 7.364], [6.001, 8.217, 7.291], [6.004, 9.643, 5.222], [0.105, -0.19, 9.517], [0.134, 1.23, 11.592], [2.024, 2.553, 11.507], [2.02, 3.709, 9.442], [0.075, -0.198, 13.708], [0.091, 1.311, 15.79], [1.992, 2.727, 15.732], [2.037, 3.709, 13.578], [0.117, 5.361, 9.496], [0.147, 6.836, 11.543], [2.019, 8.204, 11.489], [2.037, 9.451, 9.531], [0.101, 5.353, 13.607], [0.001, 6.831, 15.761], [1.992, 8.466, 15.771], [2.006, 9.457, 13.442], [3.958, -0.225, 9.504], [3.884, 1.194, 11.571], [5.988, 2.599, 11.482], [6.008, 3.998, 9.401], [3.939, -0.201, 13.716], [3.895, 1.308, 15.793], [5.989, 2.979, 15.972], [5.995, 3.956, 13.6], [3.917, 5.378, 9.49], [3.87, 6.809, 11.567], [5.992, 8.227, 11.459], [6.016, 9.649, 9.371], [3.936, 5.369, 13.646], [3.986, 6.828, 15.759], [5.99, 8.442, 15.802], [6.003, 9.631, 13.577], [8.003, 0.174, 17.819], [7.992, 1.69, 19.751], [1.987, 3.107, 19.764], [1.988, 4.286, 17.622], [7.974, 0.249, 21.738], [7.976, 1.672, 23.732], [1.986, 3.084, 23.77], [1.986, 4.506, 21.769], [7.981, 0.257, 25.725], [7.979, 1.669, 27.712], [1.986, 3.08, 27.806], [1.985, 4.489, 25.786], [7.978, 0.246, 29.685], [7.982, 1.659, 31.647], [2.026, 2.976, 31.756], [1.994, 4.524, 29.814], [8.049, 5.778, 17.818], [7.995, 7.345, 19.728], [1.986, 8.766, 19.806], [1.99, 10.067, 17.756], [7.976, 5.915, 21.733], [7.978, 7.32, 23.741], [1.986, 8.73, 23.798], [1.986, 10.149, 21.81], [7.981, 5.906, 25.737], [7.98, 7.316, 27.732], [1.984, 8.732, 27.813], [1.984, 10.142, 25.8], [7.976, 5.916, 29.726], [7.978, 7.215, 31.77], [1.986, 8.592, 31.747], [1.993, 10.158, 29.827], [3.969, 0.173, 17.822], [3.973, 1.691, 19.753], [5.982, 3.071, 19.862], [5.987, 4.502, 17.919], [3.987, 0.251, 21.742], [3.984, 1.669, 23.741], [5.98, 3.084, 23.807], [5.98, 4.502, 21.824], [3.98, 0.255, 25.738], [3.982, 1.666, 27.729], [5.979, 3.075, 27.79], [5.981, 4.498, 25.797], [3.985, 0.271, 29.724], [3.984, 1.54, 31.791], [5.944, 2.979, 31.707], [5.973, 4.514, 29.78], [3.921, 5.773, 17.821], [3.969, 7.346, 19.725], [5.982, 8.753, 19.755], [5.986, 10.108, 17.727], [3.985, 5.916, 21.73], [3.983, 7.32, 23.739], [5.98, 8.731, 23.785], [5.98, 10.128, 21.779], [3.98, 5.906, 25.735], [3.982, 7.324, 27.722], [5.982, 8.73, 27.789], [5.982, 10.147, 25.783], [3.986, 5.932, 29.716], [3.982, 7.212, 31.773], [5.98, 8.603, 31.728], [5.973, 10.148, 29.801]]}, "run_times": ["r²SCAN+rVV10 relaxation of a strained layer in VASP, 2 runs (4 to 32 atoms): 65 to 1,589 s each on 16 vCPUs (AMD EPYC, Intel Xeon).", "r²SCAN and HSE06 levels of a strained layer in VASP, 2 runs (4 to 32 atoms): 246 to 1,892 s each on 16 vCPUs (Intel Xeon).", "r²SCAN levels of a strained layer, without and with spin–orbit coupling, in VASP, 2 runs (4 to 32 atoms): 62 to 515 s each on 16 vCPUs (AMD EPYC, Intel Xeon).", "r²SCAN relaxation of the superlattice in VASP (128 atoms): 4,436 s on 60 vCPUs (Intel Xeon)."]}